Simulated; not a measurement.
{"formula": "Ba4Ag3Te", "space_group": "Pm", "property": "magnetic ground state among collinear orders", "method": {"name": "r²SCAN", "program": "dft", "known_error": "On metals with no moment on V to Ni or in an f shell in our tests, it told rightly whether a magnet has a net moment or is an antiferromagnet in 4 of 7, gave moments to 7 of 18 that have no magnetic order, and made weak magnets' moments several times too large. Its competing phases and elements may have used any of our builds. Put on one zero, their energies agreed within 0.13 meV per atom in nine of ten, but about one magnetic run in fifty ended in another state."}, "notes": ["The moments are spins alone, and a site's is that within a sphere whose radius is about 0.4 of its atom's shortest bond.", "A label such as Ba2 counts that element's sites, in the structure's order.", "The values with spin–orbit coupling rest on a further run, with no atom moved and the spins started along c. All the others leave it out."], "caution": "Some of these results are doubtful; see the notes after them.", "structure": {"cell": {"a": 6.693, "b": 5.083, "c": 8.846, "beta": 90.91}, "sites": [["Ba", "1a", 0, 0, 0], ["Ba", "1a", 0.2129, 0, 0.5162], ["Ba", "1b", 0.4908, 0.5, 0.8798], ["Ba", "1b", 0.6938, 0.5, 0.377], ["Ag", "1a", 0.5281, 0, 0.145], ["Ag", "1a", 0.7307, 0, 0.6613], ["Ag", "1b", 0.9571, 0.5, 0.7222], ["Te", "1b", 0.1821, 0.5, 0.2377]], "relaxed_in": "r²SCAN", "starting_structure": "a calculated one from the Open Quantum Materials Database"}, "values": {"magnetic_order": "ferromagnetic", "kind_of_order_is_decided_in_this_method": false, "net_moment_μB_per_formula_unit": 0.44, "magnetisation_T": 0.017, "site_moments_μB": {"Ba2": 0.04}, "spin_polarisation_at_fermi_level_percent": -2, "with_spin_orbit": {"net_spin_moment_μB_per_formula_unit": 0.67}, "without_it_on_the_same_k_points": {"net_spin_moment_μB_per_formula_unit": 0.68}, "list_of_orders": [{"order": "parallel spins", "energy_meV_per_magnetic_atom": 0}, {"order": "no moments", "energy_meV_per_magnetic_atom": 2.9}]}, "ground_state": {"method": "r²SCAN", "program": "dft", "energy_above_hull_meV_per_atom": 104}, "notes_on_the_results": {"notes": ["By their coarse meshes of k-points, the list's energies can be several meV off.", "The polarisation is averaged over about 0.1 eV, and is negative since it favours the minority spin.", "The magnetic order is undecided, since no order with opposed spins was tried. The values are for parallel spins. DFT often gives a metal weak moments that the real one lacks, so this one's may not be real.", "This is the lowest state found from two collinear starts. The list's distances and energies, per magnetic atom, are from rougher runs with fewer k-points, on the structure relaxed from parallel spins. With the two compared states relaxed and with the full k-points, the best other state lies 2.6 meV per magnetic atom higher. Most of the moment lies outside the spheres of the atoms that count as magnetic, so these energies aren't couplings between those atoms' spins. The atoms that count as magnetic here are 3/4 of the Ba.", "Its states at the Fermi level have no value with spin–orbit coupling, since the ground state and the further runs with it and without it don't all have the same net moment, which may or may not be the coupling's doing."]}}